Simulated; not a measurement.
{"molecule": "ScCl2(OtBu)", "what": "The cross section and rate for the ionisation of (tert-butoxo)dichloroscandium by electrons, with its polarisability, in the gas", "formula": "C4H9Cl2OSc", "ligands": {"OtBu": "tert-butoxo"}, "about": "Each species is calculated as one molecule in vacuum, in its lowest form found. Molecules are chosen to fill series, and some have never been made.", "series": ["The ions of MCl2(OtBu), in the gas", "The ions of ScCl2X, in the gas"], "method": {"structure": "The lowest form found of the neutral, a singlet, from starts that the learned potential OrbMol-v2 proposed. It was relaxed in ωB97X-D3(BJ), in PySCF.", "cross_section": "The binary-encounter-Bethe (BEB) model of Kim and Rudd (Phys. Rev. A 50, 3954), a formula with no fitted constant, on the binding and kinetic energies of Hartree–Fock orbitals from PySCF 2.15.1. Those are in def2-TZVP. The level with the largest share (68%) of the orbital that ωB97X-D3(BJ)'s ion lacks is moved to ωB97M-V's vertical ionisation energy, as is any that lies above that, and the others keep Hartree–Fock's energies, which are often too deep. The rates depend strongly on those levels, so they're rougher than the peak. It's the total over all the ions that a collision gives, but leaves out excitation followed by autoionisation. Orbitals of like energies are listed together. Atoms beyond Ne have that basis uncontracted, and SBKJC core potentials, after Huo and Kim (Chem. Phys. Lett. 319, 576). Ionisation from those cores is left out.", "on_G₀W₀'s_levels": "The same sum, on ωB97X-D3(BJ)'s orbitals in that basis, with their binding energies from PySCF's G₀W₀ (density-fitted, by analytic continuation), and with no level moved. Each estimates a band of the photoelectron spectrum, without spin–orbit coupling, though beyond about 20 eV a real band often breaks up into satellites. Levels that DFT puts deeper than 40 eV only keep DFT's energies, and are marked so. A level's make-up is Löwdin's, in the free atoms' orbitals.", "dipole_and_polarisability": "ωB97M-V without its VV10 term, in PySCF, with all electrons in x2c-TZVPPall and diffuse functions. The polarisability is the electronic part alone, from the dipole in small static fields."}, "checks_against_measurements": ["On 1 measured peak cross section of a transition metal's compound, BEB on Hartree–Fock's levels is off by 0.30 Å² (2.0%), but that is too few to judge. BEB on G₀W₀'s levels is off by 9.7%.", "The rates, and the cross sections away from the peak, aren't checked.", "On 23 measured first photoelectron bands of transition metals' compounds (mostly closed shells), G₀W₀ is off by a mean of 0.25 eV (2.6%) and at most 0.7 eV, which passes the limit of 5% that was set beforehand. Their deeper levels aren't checked.", "On 16 measured polarisabilities (of hydrides, halides, three metallocenes and OsO4), ωB97M-V is off by a mean of 0.31 Å³ (3.6%), which passes the limit of 6% that was set beforehand, as do its trends. It had no case like this one, so this counts as unchecked."], "vertical_ionisation_energy_eV": {"ωB97M-V": 10.41, "PBE0-D3(BJ)": 10.0, "r²SCAN-D4": 9.67, "B2GP-PLYP-D3(BJ)": 10.56, "CCSD(T)": 10.59}, "Hartree–Fock_orbitals_[binding_eV,kinetic_eV,electrons]": [[11.8, 36.0, 2, "moved to the ionisation energy"], [12.2, 45.7, 2], [12.4, 22.8, 6], [12.4, 34.0, 2], [13.1, 27.9, 2], [13.5, 25.6, 2], [14.0, 36.8, 4], [14.3, 28.4, 2], [14.7, 39.3, 2], [15.4, 30.0, 4], [17.2, 31.6, 4], [17.6, 36.3, 2], [20.9, 45.4, 2], [25.7, 34.9, 4], [28.5, 16.5, 4], [29.0, 41.2, 2], [35.9, 69.2, 2], [45.8, 56.7, 6], [73.4, 32.5, 2], [306.0, 435.9, 8], [559.2, 794.4, 2]], "BEB_cross_section_Å²": {"12 eV": 0.18, "15 eV": 2.05, "20 eV": 6.8, "30 eV": 13.6, "50 eV": 19.3, "70 eV": 20.7, "100 eV": 20.3, "200 eV": 16.2, "500 eV": 9.56, "1000 eV": 5.81}, "its_peak": {"eV": 76, "Å²": 20.7}, "BEB_rate_coefficient_for_Maxwellian_electrons_m³_per_s": {"kT = 2 eV": {"value": 2.8e-16, "with_the_methods'_highest_and_lowest_ionisation_energies": [2.8e-16, 3.4e-16]}, "kT = 3 eV": {"value": 3e-15, "with_the_methods'_highest_and_lowest_ionisation_energies": [2.9e-15, 3.2e-15]}, "kT = 5 eV": {"value": 2.3e-14, "with_the_methods'_highest_and_lowest_ionisation_energies": [2.3e-14, 2.4e-14]}, "kT = 10 eV": {"value": 1.3e-13, "with_the_methods'_highest_and_lowest_ionisation_energies": [1.3e-13, 1.4e-13]}}, "on_G₀W₀'s_levels": {"G₀W₀_levels_[binding_eV,kinetic_eV,electrons,make-up]": [[10.8, 42.2, 2, "45% Cl 3p, 34% O 2p"], [11.1, 49.5, 2, "44% O 2p, 31% C 2p"], [11.5, 31.4, 2, "66% Cl 3p"], [11.6, 23.6, 6, "88% Cl 3p"], [12.1, 30.4, 2, "73% Cl 3p"], [12.5, 26.7, 2, "86% Cl 3p"], [13.0, 37.0, 4, "48% C 2p, 30% H 1s"], [13.6, 29.2, 2, "57% C 2p, 41% H 1s"], [13.7, 41.3, 2, "43% C 2p, 25% H 1s"], [14.5, 29.8, 4, "55% C 2p, 31% H 1s"], [15.9, 30.8, 4, "61% C 2p, 22% H 1s"], [16.3, 37.0, 2, "52% C 2p"], [18.8, 47.5, 2, "23% C 2p, 22% O 2p"], [22.9, 35.7, 4, "47% C 2s, 32% H 1s"], [23.8, 16.8, 4, "88% Cl 3s"], [25.1, 43.3, 2, "48% C 2s"], [30.4, 68.3, 2, "57% O 2s"], [39.8, 55.9, 2, "98% Sc 3p"], [40.2, 56.2, 4, "97% Sc 3p", "DFT's"], [62.9, 32.2, 2, "98% Sc 3s", "DFT's"], [280.1, 435.5, 8, "99% C 1s", "DFT's"], [523.1, 793.8, 2, "100% O 1s", "DFT's"]], "BEB_cross_section_Å²": {"12 eV": 0.351, "15 eV": 3.08, "20 eV": 8.52, "30 eV": 16.0, "50 eV": 22.1, "70 eV": 23.4, "100 eV": 22.7, "200 eV": 18.0, "500 eV": 10.5, "1000 eV": 6.38}, "its_peak": {"eV": 74, "Å²": 23.4}, "BEB_rate_coefficient_for_Maxwellian_electrons_m³_per_s": {"kT = 2 eV": 4.1e-16, "kT = 3 eV": 4e-15, "kT = 5 eV": 2.9e-14, "kT = 10 eV": 1.6e-13}, "agreement": "Its first level, at 10.81 eV, is 4% above ωB97M-V's vertical ionisation energy. Its peak is 13% above that on Hartree–Fock's levels, and its rate at kT = 3 eV is 35% above theirs."}, "in_ωB97M-V": {"dipole_moment_D": 3.81, "mean_polarisability_Å³": 17.4}, "atoms_in_ωB97X-D3(BJ)_Å": "Sc 0.000 0.000 0.000; Cl -0.788 -1.768 1.255; Cl 2.140 0.834 0.202; C -2.298 2.789 -1.659; C -1.944 1.396 -2.183; C -1.155 1.488 -3.490; C -3.198 0.537 -2.353; O -1.110 0.768 -1.213; H -1.384 3.383 -1.504; H -2.943 3.323 -2.375; H -2.836 2.713 -0.701; H -0.878 0.482 -3.841; H -1.754 1.975 -4.275; H -0.234 2.072 -3.340; H -2.926 -0.473 -2.696; H -3.733 0.446 -1.396; H -3.880 0.984 -3.094", "run_times": ["ωB97X-D3(BJ) relaxations of a neutral species, with its vibrations, and its single points in four functionals and with spin–orbit coupling, and its ions at that structure, its Hartree–Fock orbitals and its dipole in small fields, in PySCF (17 atoms): 957 s on 8 vCPUs (Intel Xeon).", "ωB97X-D3(BJ) single points of a neutral and its cation, with the neutral's Hartree–Fock orbitals and G0W0 levels, in PySCF (17 atoms): 249 s on 8 vCPUs (AMD EPYC)."]}